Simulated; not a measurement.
{"formula": "SnSbSe4", "space_group": "P2/m", "property": "one free layer's structure and bands, and the energy to peel it off the crystal", "method": {"name": "r²SCAN+rVV10", "program": "dft", "known_error": "In our tests its exfoliation energies lay within the wide scatter of measurements for three crystals and 35% under the one measurement for a fourth, and of gapless layers only graphene has been compared, whose work function it put 0.3 eV too low."}, "notes": ["The layer's values leave out spin–orbit coupling.", "The shortest contact between the crystal's layers is Se–Se.", "The layer was relaxed with about 14 Å of vacuum between its images, keeping its symmetry, and wasn't tested for distortions or unstable vibrations. Its cell is converged to about 0.3% by its stress, with any steps made between relaxations in fixed cells.", "The space group and the ground state are the bulk crystal's, as are the sizes of the errors in the later notes, though their warnings about the method hold for the layer too."], "caution": "Some of these results are doubtful; see the notes after them.", "values": {"exfoliation_energy_meV_per_Å2": 17.5, "exfoliation_energy_meV_per_atom": 74, "exfoliation_energy_from_a_better_stacking_meV_per_Å2": 18.9, "layer_band_gap_eV": 0.0, "layer_states_at_fermi_level_per_eV_per_atom": 0.34, "layer_work_function_eV": 5.39, "layer_magnetic_order": "none", "layer_thickness_between_outermost_nuclei_Å": 3.24, "layer_strain_when_freed_percent": {"least": -0.8, "greatest": 0.6}, "layer_spacing_in_the_crystal_Å": 6.25, "shortest_contact_between_layers_Å": 3.67}, "structure": {"free_layer": {"layer_group_in_its_standard_setting": "p2/m11", "cell": {"a": 3.843, "b": 6.645, "gamma": 90.0}, "columns": ["element", "x", "y", "height_Å"], "atoms": [["Sn", 0.0, 0.0, 0.0], ["Sb", 0.5, 0.5, 0.0], ["Se", 0.0, 0.6749, -1.619], ["Se", 0.5, 0.159, -1.591], ["Se", 0.5, 0.841, 1.591], ["Se", 0.0, 0.3251, 1.619]], "relaxed_in": "r²SCAN+rVV10"}, "bulk_crystal": {"cell": {"a": 6.698, "b": 3.82, "c": 6.251, "beta": 91.13}, "sites": [["Sn", "1a", 0, 0, 0], ["Sb", "1e", 0.5, 0.5, 0], ["Se", "2m", 0.3307, 0, 0.2609], ["Se", "2n", 0.1557, 0.5, 0.7446]], "relaxed_in": "r²SCAN+rVV10", "starting_structure": "a calculated one from the Alexandria database"}}, "ground_state": {"method": "r²SCAN+rVV10", "program": "dft", "energy_above_hull_meV_per_atom": 38, "magnetic_order": "none"}, "notes_on_the_results": {"notes": ["By an estimate from runs of rigid layers, the crystal would gain 1.5 meV/Å² by sliding its layers to another stacking."]}, "run_times": {"this_property": ["r²SCAN+rVV10 single point, 9 runs (6 atoms, 1,485 k-points): 14 to 35 s each on 16 vCPUs, summing to 3.1 min.", "r²SCAN+rVV10 single point, 2 runs (6 atoms, 135 k-points, cell with vacuum): 23 s each on 4 vCPUs (AMD EPYC).", "r²SCAN+rVV10 relaxation in a fixed cell, 4 runs (6 atoms, 135 k-points, cell with vacuum, 4 steps): 10 to 12 s each on 16 vCPUs (AMD EPYC), summing to 43 s.", "r²SCAN+rVV10 single point with band energies (6 atoms, 135 k-points, bands at 162 k-points, cell with vacuum): 13 s on 16 vCPUs (AMD EPYC).", "Together these used 68 vCPU-minutes."]}}